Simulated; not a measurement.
{"formula": "C17H15BrO4", "space_group": "P-1", "property": "band gap", "method": {"name": "HSE06, without phonons or spin–orbit coupling, but for the values that name the coupling", "program": "dft", "known_error": "In our tests on crystals of molecules or rare-gas atoms, HSE06's gap was 2 to 4.6 eV narrower than our G₀W₀'s and 3.8 narrower than one measured band gap, though 0.3 above one edge of absorption."}, "notes": ["Coordinates of k are in the reciprocal axes of the conventional cell."], "values": {"band_gap_eV": 4.62, "gap_type": "direct", "valence_top_at": "zone-boundary point k = (0, 0, 0.5)", "conduction_bottom_at": "zone-boundary point k = (0, 0, 0.5)", "least_direct_gap_eV": 4.62, "band_gap_with_spin_orbit_eV": 4.62}, "structure": {"cell": {"a": 7.874, "b": 9.901, "c": 10.303, "alpha": 112.35, "beta": 90.42, "gamma": 93.51}, "sites": [["C", "2i", 0.0539, 0.4012, 0.1628], ["C", "2i", 0.0655, 0.2503, 0.1105], ["C", "2i", 0.0907, 0.8516, 0.3721], ["C", "2i", 0.1439, 0.6507, 0.1682], ["C", "2i", 0.1584, 0.488, 0.1124], ["C", "2i", 0.18, 0.185, 0.0063], ["C", "2i", 0.2174, 0.3811, 0.4819], ["C", "2i", 0.225, 0.5309, 0.516], ["C", "2i", 0.2536, 0.9293, 0.3502], ["C", "2i", 0.2713, 0.4223, 0.007], ["C", "2i", 0.2818, 0.2712, 0.9538], ["C", "2i", 0.2867, 0.8737, 0.1943], ["C", "2i", 0.3045, 0.1643, 0.5293], ["C", "2i", 0.3079, 0.3232, 0.5633], ["C", "2i", 0.3249, 0.6211, 0.6317], ["C", "2i", 0.408, 0.4163, 0.679], ["C", "2i", 0.4177, 0.5664, 0.7138], ["H", "2i", -0.0154, 0.184, 0.1514], ["H", "2i", -0.0185, 0.8784, 0.3212], ["H", "2i", 0.0358, 0.5479, 0.7568], ["H", "2i", 0.0386, 0.6806, 0.1157], ["H", "2i", 0.0679, 0.8797, 0.4832], ["H", "2i", 0.1415, 0.3089, 0.3913], ["H", "2i", 0.1575, 0.5769, 0.4524], ["H", "2i", 0.1892, 0.0673, 0.9653], ["H", "2i", 0.1835, 0.9005, 0.1375], ["H", "2i", 0.3502, 0.4898, 0.9668], ["H", "2i", 0.3594, 0.9071, 0.406], ["H", "2i", 0.3679, 0.2215, 0.8701], ["H", "2i", 0.4077, 0.9204, 0.174], ["H", "2i", 0.4814, 0.3698, 0.7393], ["H", "2i", 0.4972, 0.6389, 0.8021], ["O", "2i", 0.1105, 0.6983, 0.3128], ["O", "2i", 0.2392, 0.0847, 0.3989], ["O", "2i", 0.2968, 0.7192, 0.1449], ["O", "2i", 0.3558, 0.11, 0.6085], ["Br", "2i", 0.3346, 0.8259, 0.6744]], "relaxed_in": "r²SCAN+rVV10", "starting_structure": "a measured one from the Crystallography Open Database"}, "ground_state": {"method": "r²SCAN+rVV10", "program": "dft", "energy_above_hull_meV_per_atom": 231, "band_gap_eV": 3.77, "magnetic_order": "none"}, "notes_on_the_results": {"notes": ["The conduction bands are as low at Γ, to within 0.01 eV.", "Spin–orbit coupling doesn't change the gap in r²SCAN on this structure, and so is taken not to change HSE06's.", "The remaining notes are on the crystal's structure and ground state.", "Its volume ends 7% smaller than in the measured structure from which it began. The calculation leaves out thermal and zero-point expansion."]}, "run_times": {"this_property": ["HSE06 single point with band energies (74 atoms, 8 k-points, bands at 4 k-points): 51 s on 32 vCPUs (Intel Xeon).", "r²SCAN single point, 2 runs (74 atoms): 8 s (18 k-points) and 22 s (60 k-points) on 16 vCPUs (AMD EPYC).", "r²SCAN single point with band energies, 2 runs (74 atoms, 18 k-points): 19 s (bands at 16 k-points) and 28 s (bands at 69 k-points) on 16 vCPUs.", "r²SCAN+SOC single point with band energies (74 atoms, 18 k-points, with a search for the band edges over many further k-points): 27 s on 16 vCPUs (AMD EPYC).", "Together these used 55 vCPU-minutes.", "Of these, the runs added for a study of the band edges with spin–orbit coupling (methods run: r²SCAN, r²SCAN+SOC) used 28 vCPU-minutes.", "A calculation may also rest on runs that weren't added for it."]}}